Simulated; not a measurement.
{"material": "amorphous SiO₂/largely crystalline HfO₂ with an oxide layer of 75% Nb and 25% Dy", "family": "dipole layers between amorphous silica and largely crystalline hafnia", "design": {"dopant": "Dy", "codopant": "Nb", "share": 75}, "added_cations_1e14_per_cm2": {"Dy": 1.81, "Nb": 5.44}, "method": "Learned potentials made this structure. NEP89 quenched the two films, and PET-MAD relaxed them, and then, with every mass set to 25 u, melted the middle of the stack at 5000 K, held it at 3200 K for 4.5 ps, cooled it to 1400 K in 9 ps and then to 100 K, and relaxed it. r²SCAN in our DFT code at 500 eV (PAW, Γ point, dipole correction) then relaxed it for up to 12 steps, towards 0.12 eV/Å. Atoms tagged 0 stayed where the potentials put them, and those tagged 2 moved as one body. The undoped stacks' and crystalline oxides' values were calculated beforehand in our DFT code, with the same PAW files. A threshold shift is the vacuum step of a blank, which is the same stack with a layer of HfO₂, less this stack's. The learned potential is poor for open 4f shells, so it melted Y in place of Dy, and only the DFT relaxation tells the two apart. There Dy is trivalent, with its 4f electrons held in the core, so their levels are left out of the gap.", "check_against_measurements": "This method missed its check: for six elements, differences between mean shifts were 0.32 V off, where 0.25 was allowed and predicting no change gives 0.44. That supports a large change's direction, and not its size. The other quantities are unchecked. Measured with Dy alone, in other stacks: about −0.25 V from a 1 nm cap, of which an unknown share reached the interface (Van Elshocht et al., Journal of Vacuum Science and Technology B 27, 209, 2009). No measured shift was compared for Nb.", "limits": "There is no silicon channel, gate metal or fixed charge, and the layer was put at the interface by hand. The potentials have no explicit long-range electrostatics. PET-MAD's energies favour large dipoles more than r²SCAN's do, so it probably exaggerates differences between layers. The slab's free faces can set its gap. The melt's height is fixed by an assumed volume for each oxide, which the added thickness mostly repeats.", "note": "This is one small glass. Its step scatters from glass to glass by 0.6 to 1.2 V, depending on the layer, so only the mean of many is a prediction. A state's shares are as our DFT code divides it among the atoms, and another division would give other shares.", "caution": "Some of these results are doubtful; see the notes after them.", "zero_of_the_shifts": "The blank only adds HfO₂ to HfO₂, which should shift nothing, yet its vacuum step lies 0.26 ± 0.05 V from that of the stack with no layer, for an unknown cause. So the zero of these shifts is unsure by about that much, and those from the blank were mostly more negative than the measured ones. This layer's mean shift is negative from the blank and positive from the stack with no layer, so the calculation doesn't show which way it moves a threshold.", "threshold_shift_of_all_cells_V": {"mean": -0.151, "standard_error": 0.07, "cells": 128, "mean_from_the_stack_with_no_layer": 0.113}, "r2SCAN": {"vacuum_step_hafnia_less_silica_eV": -0.978, "slab_gap_eV": 2.781, "highest_filled_state_shares": {"O": 0.96, "Si": 0.0, "Hf": 0.04, "Nb": 0.0, "Dy": 0.0}, "lowest_empty_state_shares": {"O": 0.34, "Si": 0.01, "Hf": 0.02, "Nb": 0.63, "Dy": 0.01}, "threshold_shift_V": -0.666, "largest_force_left_eV_per_angstrom": 0.119, "dopants": {"Dy": {"effective_coordination_number": 5.18, "oxygen_bond_angstrom": 2.256, "share_of_its_oxygens_on_Si": 0.3, "share_of_its_oxygens_on_Hf": 0.4}, "Nb": {"effective_coordination_number": 4.36, "oxygen_bond_angstrom": 1.9, "share_of_its_oxygens_on_Si": 0.19, "share_of_its_oxygens_on_Hf": 0.65}}, "Si_O_Si_bridges": 44, "oxygens_on_one_Si": 8, "O_O_bonds": 0}, "structure_from_the_learned_potentials": {"cell_angstrom": [10.5, 10.5, 29.0], "elements": "O Si Si O O Si Si O O Si O O Si O O O O O Si O O O O O O O O O Si O O Si O O O Si Si O O O Si O O O Si O O Si O O Si Si Si O Si O O O O Si O O Si Si Si O Si Si O O O O O O Hf O Hf Hf O O O O Hf Hf O Hf O O O O O O Hf Hf O O Hf Hf O O Hf O O Hf Hf O O O O Hf Hf O O Hf O O Hf O O O O O Hf O O Hf O Hf O Hf O O O O Hf O O O Hf O O O O Hf O O O Nb O O O O O O Dy O Nb Nb O O Dy O O Nb O O O Nb Nb O", "tags": "01110100000101101000111101010101000000001111011110100011100101011101100111221122212122111222121122112212222111121121112212121211122222121122112111111111111111111111111111", "positions_angstrom": [[0.079, 10.281, 7.401], [4.824, 3.733, 11.009], [7.337, 6.695, 9.686], [1.018, 3.694, 9.597], [1.404, 2.57, 7.197], [6.769, 3.819, 8.716], [5.028, 10.358, 6.765], [2.867, 2.865, 5.087], [10.083, 4.404, 7.42], [9.795, 4.608, 5.809], [2.537, 8.238, 8.169], [7.791, 2.994, 9.664], [1.362, 2.436, 5.575], [0.685, 1.31, 13.868], [4.867, 9.767, 10.934], [9.0, 10.304, 5.242], [8.951, 6.683, 9.517], [5.268, 10.115, 8.344], [1.043, 3.939, 7.997], [8.203, 4.44, 5.458], [9.28, 9.084, 9.128], [4.581, 5.219, 11.641], [3.087, 0.661, 12.427], [0.912, 7.401, 9.942], [4.459, 1.349, 6.461], [1.608, 10.376, 15.808], [0.972, 0.906, 5.185], [6.593, 8.16, 9.542], [0.024, 10.211, 5.763], [9.247, 6.998, 13.308], [4.045, 9.175, 6.232], [4.458, 10.206, 12.471], [6.815, 3.069, 7.241], [0.403, 8.743, 5.242], [2.076, 5.134, 7.602], [9.358, 0.05, 8.453], [3.682, 5.298, 7.824], [0.218, 3.483, 5.048], [10.279, 6.094, 5.359], [7.656, 1.917, 5.122], [3.275, 6.118, 11.934], [0.948, 6.834, 16.465], [7.141, 6.22, 11.236], [5.732, 0.315, 13.204], [0.621, 7.326, 5.982], [3.452, 5.943, 9.316], [7.864, 4.15, 17.114], [5.981, 9.708, 9.761], [7.115, 0.346, 10.126], [2.228, 7.192, 5.771], [2.182, 1.705, 13.238], [4.264, 2.882, 5.933], [7.805, 0.562, 5.987], [8.265, 0.832, 7.532], [8.169, 1.588, 10.388], [3.336, 3.086, 10.779], [6.944, 5.465, 8.66], [6.435, 10.212, 5.983], [4.238, 3.925, 7.19], [2.964, 7.959, 14.104], [4.31, 6.599, 7.07], [3.138, 7.515, 11.069], [3.308, 7.849, 6.78], [1.881, 3.728, 10.958], [2.505, 7.321, 9.569], [9.563, 1.075, 9.691], [7.058, 3.302, 5.67], [10.106, 7.682, 9.021], [1.952, 5.191, 11.619], [5.545, 3.432, 5.053], [0.199, 7.421, 7.567], [1.268, 2.688, 12.113], [0.422, 7.159, 19.745], [4.87, 9.082, 17.804], [4.158, 3.752, 22.426], [0.276, 3.755, 23.9], [9.666, 6.945, 17.994], [3.091, 6.187, 16.843], [5.573, 5.507, 21.943], [3.044, 5.502, 22.138], [2.718, 0.251, 23.948], [2.983, 2.481, 14.356], [6.822, 2.001, 23.526], [1.038, 5.174, 19.88], [8.295, 5.503, 22.138], [6.822, 9.001, 23.526], [10.424, 4.988, 18.171], [4.156, 3.467, 18.059], [3.265, 6.482, 13.502], [7.967, 7.251, 23.95], [5.527, 3.755, 23.898], [5.571, 2.005, 21.941], [10.27, 7.708, 14.911], [1.573, 9.0, 23.528], [4.563, 10.315, 15.59], [9.715, 3.874, 20.31], [1.572, 5.501, 23.528], [4.159, 7.252, 22.427], [10.286, 0.729, 17.842], [10.295, 4.246, 14.273], [1.572, 2.001, 23.526], [0.277, 0.255, 23.899], [7.023, 9.529, 19.489], [9.41, 3.752, 22.426], [9.409, 7.254, 22.426], [0.276, 7.257, 23.902], [0.322, 2.006, 21.942], [8.227, 6.139, 19.02], [7.376, 10.491, 16.768], [5.194, 9.1, 19.844], [8.356, 0.11, 18.551], [3.045, 9.001, 22.138], [9.615, 0.14, 20.324], [3.905, 3.137, 16.078], [7.968, 0.251, 23.949], [2.672, 5.742, 18.849], [4.718, 5.325, 19.478], [1.574, 3.198, 19.422], [2.717, 7.249, 23.951], [3.044, 2.004, 22.137], [9.588, 8.891, 18.425], [8.294, 9.003, 22.138], [0.69, 9.318, 19.691], [2.718, 3.751, 23.952], [3.321, 7.956, 15.731], [9.408, 0.253, 22.425], [5.035, 6.178, 17.706], [3.307, 2.078, 19.419], [2.186, 9.039, 18.306], [4.158, 0.253, 22.425], [5.526, 0.256, 23.899], [0.324, 5.507, 21.944], [8.295, 2.003, 22.136], [5.526, 7.255, 23.902], [10.288, 0.756, 15.803], [0.323, 9.005, 21.942], [4.248, 5.08, 15.623], [8.458, 2.12, 18.99], [6.823, 5.501, 23.528], [5.573, 9.005, 21.943], [7.3, 4.8, 13.877], [3.921, 3.722, 20.439], [7.968, 3.751, 23.95], [0.002, 1.952, 19.705], [9.572, 9.434, 15.434], [3.957, 8.926, 13.315], [6.485, 7.732, 15.612], [9.865, 2.728, 13.161], [9.398, 4.237, 11.915], [1.391, 8.227, 13.928], [5.342, 3.734, 9.467], [3.261, 1.218, 17.486], [1.621, 0.659, 19.858], [9.124, 6.259, 16.09], [6.435, 5.381, 15.937], [5.746, 2.977, 15.503], [3.015, 9.956, 16.872], [5.976, 9.336, 16.277], [1.992, 4.455, 16.318], [8.5, 1.814, 11.974], [6.621, 2.144, 13.711], [10.43, 2.798, 16.456], [6.448, 4.213, 19.589], [8.309, 5.589, 12.588], [4.277, 0.326, 20.219], [4.484, 7.251, 20.296], [8.856, 1.918, 14.513], [8.104, 4.163, 18.91], [0.134, 4.555, 16.186], [5.784, 2.921, 11.947]]}, "structure_after_r2SCAN": {"cell_angstrom": [10.5, 10.5, 29.0], "elements": "O Si Si O O Si Si O O Si O O Si O O O O O Si O O O O O O O O O Si O O Si O O O Si Si O O O Si O O O Si O O Si O O Si Si Si O Si O O O O Si O O Si Si Si O Si Si O O O O O O Hf O Hf Hf O O O O Hf Hf O Hf O O O O O O Hf Hf O O Hf Hf O O Hf O O Hf Hf O O O O Hf Hf O O Hf O O Hf O O O O O Hf O O Hf O Hf O Hf O O O O Hf O O O Hf O O O O Hf O O O Nb O O O O O O Dy O Nb Nb O O Dy O O Nb O O O Nb Nb O", "tags": "01110100000101101000111101010101000000001111011110100011100101011101100111221122212122111222121122112212222111121121112212121211122222121122112111111111111111111111111111", "positions_angstrom": [[0.079, 10.281, 7.401], [4.806, 3.696, 10.998], [7.33, 6.663, 9.661], [1.009, 3.659, 9.586], [1.404, 2.57, 7.197], [6.756, 3.812, 8.711], [5.028, 10.358, 6.765], [2.867, 2.865, 5.087], [10.083, 4.404, 7.42], [9.795, 4.608, 5.809], [2.537, 8.238, 8.169], [7.757, 2.967, 9.662], [1.362, 2.436, 5.575], [0.622, 1.142, 13.77], [4.856, 9.682, 10.915], [9.0, 10.304, 5.242], [8.944, 6.674, 9.502], [5.268, 10.115, 8.344], [1.043, 3.939, 7.997], [8.203, 4.44, 5.458], [9.281, 9.082, 9.124], [4.554, 5.174, 11.633], [3.007, 0.538, 12.332], [0.904, 7.395, 9.934], [4.459, 1.349, 6.461], [1.558, 10.236, 15.735], [0.972, 0.906, 5.185], [6.591, 8.128, 9.518], [0.024, 10.211, 5.763], [9.19, 6.859, 13.243], [4.045, 9.175, 6.232], [4.4, 10.122, 12.434], [6.815, 3.069, 7.241], [0.403, 8.743, 5.242], [2.076, 5.134, 7.602], [9.358, 0.05, 8.453], [3.682, 5.298, 7.824], [0.218, 3.483, 5.048], [10.279, 6.094, 5.359], [7.656, 1.917, 5.122], [3.244, 6.061, 11.918], [0.896, 6.673, 16.385], [7.111, 6.122, 11.183], [5.636, 0.282, 13.181], [0.621, 7.326, 5.982], [3.456, 5.947, 9.309], [7.817, 3.994, 17.035], [5.972, 9.666, 9.747], [7.097, 0.306, 10.106], [2.228, 7.192, 5.771], [2.115, 1.57, 13.171], [4.264, 2.882, 5.933], [7.805, 0.562, 5.987], [8.265, 0.832, 7.532], [8.129, 1.557, 10.374], [3.324, 3.039, 10.762], [6.948, 5.449, 8.612], [6.435, 10.212, 5.983], [4.238, 3.925, 7.19], [2.911, 7.877, 14.071], [4.31, 6.599, 7.07], [3.107, 7.473, 11.079], [3.308, 7.849, 6.78], [1.864, 3.664, 10.95], [2.496, 7.31, 9.568], [9.542, 1.072, 9.694], [7.058, 3.302, 5.67], [10.097, 7.676, 9.018], [1.924, 5.129, 11.606], [5.545, 3.432, 5.053], [0.199, 7.421, 7.567], [1.236, 2.608, 12.08], [0.362, 6.99, 19.665], [4.789, 8.912, 17.745], [4.07, 3.574, 22.36], [0.188, 3.577, 23.835], [9.579, 6.784, 17.932], [3.008, 6.05, 16.78], [5.485, 5.329, 21.878], [2.956, 5.324, 22.072], [2.63, 0.073, 23.883], [2.912, 2.317, 14.309], [6.733, 1.823, 23.461], [0.969, 5.002, 19.82], [8.207, 5.324, 22.073], [6.734, 8.822, 23.461], [10.353, 4.837, 18.115], [4.082, 3.303, 18.002], [3.231, 6.402, 13.486], [7.879, 7.072, 23.884], [5.439, 3.577, 23.833], [5.483, 1.827, 21.875], [10.216, 7.557, 14.833], [1.485, 8.821, 23.462], [4.5, 10.197, 15.566], [9.626, 3.707, 20.235], [1.484, 5.323, 23.463], [4.071, 7.074, 22.362], [10.202, 0.544, 17.772], [10.216, 4.119, 14.223], [1.484, 1.823, 23.461], [0.188, 0.077, 23.834], [6.934, 9.368, 19.45], [9.322, 3.574, 22.361], [9.32, 7.075, 22.361], [0.188, 7.078, 23.837], [0.234, 1.828, 21.877], [8.141, 5.974, 18.943], [7.313, 10.283, 16.714], [5.106, 8.928, 19.785], [8.263, -0.065, 18.503], [2.957, 8.823, 22.073], [9.528, -0.032, 20.253], [3.83, 2.995, 16.027], [7.88, 0.072, 23.883], [2.595, 5.564, 18.773], [4.633, 5.152, 19.401], [1.481, 3.029, 19.341], [2.629, 7.071, 23.885], [2.956, 1.826, 22.072], [9.491, 8.724, 18.37], [8.206, 8.824, 22.073], [0.601, 9.148, 19.62], [2.63, 3.573, 23.886], [3.262, 7.848, 15.691], [9.32, 0.075, 22.36], [4.964, 6.015, 17.64], [3.214, 1.909, 19.376], [2.111, 8.867, 18.248], [4.069, 0.074, 22.36], [5.438, 0.078, 23.833], [0.235, 5.328, 21.878], [8.206, 1.825, 22.071], [5.438, 7.077, 23.836], [10.232, 0.583, 15.741], [0.235, 8.827, 21.877], [4.157, 4.934, 15.555], [8.382, 1.95, 18.903], [6.735, 5.323, 23.462], [5.485, 8.827, 21.878], [7.26, 4.638, 13.824], [3.817, 3.564, 20.374], [7.88, 3.573, 23.885], [-0.083, 1.781, 19.637], [9.508, 9.273, 15.347], [3.912, 8.848, 13.296], [6.387, 7.55, 15.548], [9.828, 2.608, 13.126], [9.364, 4.114, 11.859], [1.338, 8.122, 13.876], [5.325, 3.747, 9.455], [3.148, 1.066, 17.456], [1.533, 0.489, 19.806], [9.078, 6.11, 16.035], [6.352, 5.23, 15.88], [5.674, 2.863, 15.466], [2.949, 9.815, 16.832], [5.893, 9.158, 16.215], [1.923, 4.298, 16.272], [8.429, 1.735, 11.965], [6.602, 2.075, 13.686], [10.378, 2.631, 16.386], [6.363, 4.031, 19.501], [8.26, 5.445, 12.534], [4.185, 0.147, 20.154], [4.399, 7.075, 20.23], [8.82, 1.771, 14.463], [8.024, 3.991, 18.836], [0.066, 4.396, 16.154], [5.778, 2.875, 11.912]]}, "notes_on_the_results": {"known_limit": "Where our DFT code holds a lanthanide's 4f shell in the core, it uses pslibrary's PAW files with an added f projector. That projector was set by agreement with VASP, so a repeat in VASP isn't wholly independent. "}, "run_times": ["melt and quench of 2 cells with the learned potential PET-MAD, 64 runs (170 atoms): 2,602 to 6,623 s each on 4 vCPUs (AMD EPYC, Intel Xeon).", "r²SCAN relaxation in our DFT code, 128 runs (170 atoms): 112 to 731 s each on 16 vCPUs (AMD EPYC, Intel Xeon).", "HSE06 single point in our DFT code, 4 runs (170 atoms): 587 to 910 s each on 16 vCPUs (AMD EPYC, Intel Xeon)."]}